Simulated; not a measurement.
{"formula": "La2ScRh4As3", "space_group": "P-4m2", "property": "plasma frequency and Fermi velocity", "method": {"name": "r²SCAN", "program": "The DFT code and BoltzTraP2 26.3.1", "known_error": "In our tests on 28 metals, its plasma frequencies missed the measured ones by 13% in the median and were mostly too high, most of all in the magnets Fe and FeSn, at 1.7 and 2.6 times the measured."}, "notes": ["BoltzTraP2 interpolated the bands from 276 irreducible k-points. The sums over the Fermi surface are at 300 K, without spin–orbit coupling. The plasma frequency is Drude's, unscreened. All electrons are taken to have one mean free path λ, which isn't calculated. Correlations that make electrons heavier are left out."], "values": {"plasma_frequency_eV": 2.1, "rms_fermi_velocity_1e5_m_per_s": 2.27, "resistivity_times_mean_free_path_1e-16_ohm_m2": 28.1, "lowest_plasma_frequency_eV": 1.68, "highest_plasma_frequency_eV": 2.28, "resistivity_times_mean_free_path_along_best_axis_1e-16_ohm_m2": 24.1, "resistivity_times_mean_free_path_along_worst_axis_1e-16_ohm_m2": 42.4}, "structure": {"cell": {"a": 4.128, "c": 11.116}, "sites": [["La", "2g", 0, 0.5, 0.2636], ["Sc", "1a", 0, 0, 0], ["Rh", "1c", 0.5, 0.5, 0.5], ["Rh", "1d", 0, 0, 0.5], ["Rh", "2g", 0, 0.5, 0.8521], ["As", "1b", 0.5, 0.5, 0], ["As", "2g", 0, 0.5, 0.6295]], "relaxed_in": "r²SCAN", "starting_structure": "a calculated one from the Alexandria database"}, "ground_state": {"method": "r²SCAN", "program": "dft", "energy_above_hull_meV_per_atom": 76, "magnetic_order": "none"}, "notes_on_the_results": {"notes": ["The plasma frequency is 2.28 eV in the ab plane and 1.68 along c, with a root mean square of 2.10. On their own k-mesh, these sums have 0.62 states per eV and atom at the Fermi level.", "The resistivity times λ is 24.1 × 10⁻¹⁶ Ω m² in the ab plane and 42.4 along c, with a harmonic mean of 28.1."]}, "run_times": {"this_property": ["r²SCAN single point with band energies (10 atoms, 256 k-points, bands at 50 k-points): 28 s on 4 vCPUs (AMD EPYC).", "r²SCAN single point with band energies, 4 runs (10 atoms, 256 k-points): from 12 s (bands at 115 k-points) to 27 s (bands at 320 k-points) on 16 vCPUs (AMD EPYC), summing to 83 s.", "BoltzTraP2, band interpolation and Boltzmann transport, 3 runs (10 atoms, 7 bands): from 3 s (50 irreducible k-points) to 4 s (276 irreducible k-points) on 4 vCPUs (AMD EPYC), summing to 10 s.", "Together these used 25 vCPU-minutes."]}}